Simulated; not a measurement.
{"formula": "C8H4F3NO3", "space_group": "Pnma", "property": "refractive index and optical absorption", "method": {"name": "r²SCAN+rVV10 by independent particles, moved to HSE06's gap, without excitons, local fields, phonons or spin–orbit coupling", "program": "dft", "known_error": "In our tests on three crystals of molecules or rare-gas atoms the refractive index was 6 to 9% too high, partly because their relaxed cells are denser than the measured ones."}, "notes": ["Local fields, which are strong in a molecule or a molecular ion, would lower the index most along its bonds, and can halve the birefringence, though they hardly changed a carbonate's.", "The onsets rest on HSE06's gap, which is too narrow in such crystals, and leave out excitons, which lower a real edge and so take back much of that error, or reverse it. In our two tests, that gap lay 0.3 and 0.4 eV above the measured edge of absorption.", "The remaining notes are on the crystal's structure and ground state.", "In a crystal of molecules, the gap in r²SCAN+rVV10 was typically 35 to 45% narrower than by G₀W₀ in our tests."], "values": {"refractive_index_at_long_wavelengths": 1.76, "electronic_permittivity": 3.11, "refractive_index_at_589_nm": 1.83, "refractive_index_at_589_nm_by_polarisation": {"along a": 1.94, "along b": 1.49, "along c": 2.01}, "birefringence_at_long_wavelengths": 0.446, "birefringence_at_589_nm": 0.527, "abbe_number": 14, "onset_of_direct_absorption_at_1_per_μm_eV": 3.79, "onset_above_band_gap_eV": 0.0, "onset_of_direct_absorption_at_10_per_μm_eV": 3.91, "direct_absorption_at_589_nm_per_μm": 0, "efficiency_of_an_ideal_solar_cell_0.5_μm_thick_by_direct_absorption_percent": 0.3}, "structure": {"cell": {"a": 11.693, "b": 6.349, "c": 10.602}, "sites": [["C", "4c", 0.0139, 0.25, 0.0971], ["C", "4c", 0.0435, 0.25, 0.9704], ["C", "4c", 0.3126, 0.25, 0.4579], ["C", "4c", 0.345, 0.25, 0.5832], ["C", "4c", 0.3626, 0.25, 0.2335], ["C", "4c", 0.3986, 0.25, 0.3665], ["C", "4c", 0.4564, 0.25, 0.1295], ["C", "4c", 0.459, 0.25, 0.6214], ["H", "4c", 0.0812, 0.25, 0.1668], ["H", "4c", 0.1327, 0.25, 0.9425], ["H", "4c", 0.2234, 0.25, 0.431], ["H", "4c", 0.4802, 0.25, 0.7207], ["O", "4c", 0.1554, 0.25, 0.6456], ["O", "4c", 0.2637, 0.25, 0.1996], ["O", "4c", 0.2857, 0.25, 0.7907], ["N", "4c", 0.2556, 0.25, 0.6802], ["F", "4c", 0.4089, 0.25, 0.0163], ["F", "8d", 0.0241, 0.0794, 0.3605]], "relaxed_in": "r²SCAN+rVV10", "starting_structure": "a measured one from the Crystallography Open Database"}, "ground_state": {"method": "r²SCAN+rVV10", "program": "dft", "energy_above_hull_meV_per_atom": 431, "magnetic_order": "none"}, "notes_on_the_results": {"notes": ["Every transition is moved up by 0.77 eV, which makes the least direct gap 3.79 eV, as in HSE06. That is also its band gap.", "The transition across r²SCAN+rVV10's least direct gap, at Γ, is weak: its Kane energy 2|p|²/m is 0.80 eV, as a mean over polarisations (2.4 along a, 0.00 along b and 0.00 along c). The first transition at that point whose mean Kane energy is 1 eV or more lies 0.46 eV higher.", "Some polarisation reaches 1 per μm at 3.79 eV, and at 4.02 eV all of them do, a spread of 0.23 eV. By axis, it is first reached at 3.79 eV along a, 4.02 eV along b and 3.88 eV along c.", "Up to 11 eV, the mean ε₂, smoothed by 0.1 eV, has 5 peaks, of which the lowest in energy and the most prominent are 5.4 at 4.4 eV, 3.2 at 5.3 eV, 2.7 at 6.7 eV and 1.7 at 7.5 eV.", "The remaining notes are on the crystal's structure and ground state.", "Its volume ends 8% smaller than in the measured structure from which it began. The calculation leaves out thermal and zero-point expansion."]}, "run_times": {"this_property": ["HSE06 single point with band energies (76 atoms, 12 k-points, bands at 6 k-points): 56 s on 32 vCPUs (Intel Xeon).", "r²SCAN+rVV10 single point with independent-particle optics (76 atoms, 24 k-points, 12-point k-mesh for the optics, 347 bands, k·p interpolation between the k-points): 96 s on 16 vCPUs (Intel Xeon).", "r²SCAN+rVV10 single point with independent-particle optics (76 atoms, 24 k-points, 1 k-point for the optics, 107 empty bands): 21 s on 16 vCPUs (AMD EPYC).", "Together these used 61 vCPU-minutes."]}}